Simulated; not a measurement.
{"series": "Ir(PF3)2* → Ir(PF3)* + PF3*, on the clean faces of conductors", "what_changes": "the face", "about": "These values are gathered from the members' own records, and the series may have further members that aren't given here. A pair of members is compared in the methods that have both. The methods disagree on it if two put it in opposite orders, each by more than any stated margin, and it's otherwise too close to tell if one is within that margin. Signs are counted likewise. A percentage is null where the mean size is within the margin. Agreement between methods doesn't show that they're right.", "quantities": [{"quantity": "the reaction's energy, in eV", "methods_and_checks": ["Plane-wave PAW DFT. rev-vdW-DF2 made the structures and vibrations, from starts that learned potentials proposed, and r²SCAN+rVV10, optB88-vdW and RPBE are single points on those structures. optB88-vdW is close kin to rev-vdW-DF2, so their agreement shows little, and RPBE has no dispersion, so it binds large fragments too weakly. A star marks what is adsorbed. Each fragment is alone in its cell on a clean face, where a film that grows is crowded and rough. Energies are electronic, with no zero-point energy unless they say so. Against 9 binding energies of H, O and small molecules on Ru, Rh and Ir, derived from measurements, the mean absolute error was 0.33 eV (29% of the mean size) in rev-vdW-DF2, 0.49 (43%) in r²SCAN+rVV10, 0.33 (29%) in optB88-vdW and 0.29 (25%) in RPBE. In rev-vdW-DF2, all of them were too strong. RPBE's error is mostly that of NH₃ and two alkanes, which it binds too weakly or not at all. In rev-vdW-DF2, 7 differences between them of over 0.2 eV (0.61 on average) were 25% off, and 100% had the right sign. So rev-vdW-DF2 missed our pass mark (0.2 eV and 25%, with differences under 50% off and 85% right in sign). Trends between faces are barely tested. No measured case had a halogen, a precursor or a large ligand, or was on Mo or a compound. In all 26 whole reactions that were checked against tabulated enthalpies (of metal halides, carbonyls and RuO₄), all four methods put the way from the gaseous precursor to the film too far uphill, by a mean 1.6 to 1.9 eV a molecule (47% to 57% of the mean size). Their spread doesn't show this error, and how it's shared among the steps is unknown."], "members": [{"member": "Ir(111)", "rev-vdW-DF2": 0.03, "r²SCAN+rVV10": -0.03, "optB88-vdW": 0.06, "RPBE": 0.07}, {"member": "IrAl(110)", "rev-vdW-DF2": 0.1, "r²SCAN+rVV10": 0.05, "optB88-vdW": 0.13, "RPBE": 0.06}, {"member": "IrSi(011)", "rev-vdW-DF2": 0.53, "r²SCAN+rVV10": 0.65, "optB88-vdW": 0.53, "RPBE": 0.44}], "agreement": {"margin": 0.05, "all methods but RPBE": {"on_each_member's_sign": {"agree": 1, "disagree": 0, "too_close_to_tell": 2}, "on_each_pair's_order": {"agree": 3, "disagree": 0}}, "all methods": {"on_each_member's_sign": {"agree": 1, "disagree": 0, "too_close_to_tell": 2}, "on_each_pair's_order": {"agree": 2, "disagree": 0, "too_close_to_tell": 1}}, "r²SCAN+rVV10 against rev-vdW-DF2": {"on_each_member's_sign": {"agree": 1, "disagree": 0, "too_close_to_tell": 2}, "on_each_pair's_order": {"agree": 3, "disagree": 0}, "mean_difference": 0.00333, "mean_absolute_difference_as_percent_of_the_mean_size": 34.8, "mean_absolute_difference_in_changes_between_members_as_percent_of_their_mean_size": 36.0}, "optB88-vdW against rev-vdW-DF2": {"on_each_member's_sign": {"agree": 2, "disagree": 0, "too_close_to_tell": 1}, "on_each_pair's_order": {"agree": 3, "disagree": 0}, "mean_difference": 0.02, "mean_absolute_difference_as_percent_of_the_mean_size": 9.1, "mean_absolute_difference_in_changes_between_members_as_percent_of_their_mean_size": 6.0}, "RPBE against rev-vdW-DF2": {"on_each_member's_sign": {"agree": 2, "disagree": 0, "too_close_to_tell": 1}, "on_each_pair's_order": {"agree": 2, "disagree": 0, "too_close_to_tell": 1}, "mean_difference": -0.03, "mean_absolute_difference_as_percent_of_the_mean_size": 25.8, "mean_absolute_difference_in_changes_between_members_as_percent_of_their_mean_size": 26.0}}}, {"quantity": "the barrier, as the rise from the reactants to the highest of them, the top and the products, in eV", "methods_and_checks": ["Plane-wave PAW DFT. rev-vdW-DF2 made the structures and vibrations, from starts that learned potentials proposed, and r²SCAN+rVV10, optB88-vdW and RPBE are single points on those structures. optB88-vdW is close kin to rev-vdW-DF2, so their agreement shows little, and RPBE has no dispersion, so it binds large fragments too weakly. A star marks what is adsorbed. Each fragment is alone in its cell on a clean face, where a film that grows is crowded and rough. Energies are electronic, with no zero-point energy unless they say so. Against 15 barriers of small molecules on Ru, Rh, Ir and NiAl, derived from measurements (three are those of functionals that match molecular beams, one of them RPBE), the mean absolute error was 0.41 eV (46% of the mean size) in rev-vdW-DF2, 0.50 (55%) in r²SCAN+rVV10, 0.35 (39%) in optB88-vdW and 0.16 (18%) in RPBE. On average rev-vdW-DF2 put the 7 from the gas 0.56 eV (77%) too low, the 5 splittings on the surface 0.29 eV (31%) too low and the 3 recombinations 0.28 eV (22%) too high. In rev-vdW-DF2, 29 differences between them of over 0.2 eV (0.87 on average) were 58% off, and 86% had the right sign. So rev-vdW-DF2 missed our pass mark (0.2 eV and 25%, with differences under 50% off and 85% right in sign). RPBE met it. Trends between faces are barely tested. No measured case had a halogen, a precursor or a large ligand, or was on Mo or a silicide. In all 26 whole reactions that were checked against tabulated enthalpies (of metal halides, carbonyls and RuO₄), all four methods put the way from the gaseous precursor to the film too far uphill, by a mean 1.6 to 1.9 eV a molecule (47% to 57% of the mean size). Their spread doesn't show this error, and how it's shared among the steps is unknown."], "members": [{"member": "Ir(111)", "note": "On a rigid slab the saddle has no imaginary mode, so its lowest one is left out of the rates.", "rev-vdW-DF2": 0.47, "r²SCAN+rVV10": 0.38, "optB88-vdW": 0.49, "RPBE": 0.65}, {"member": "IrAl(110)", "r²SCAN+rVV10": 1.28}, {"member": "IrSi(011)", "r²SCAN+rVV10": 1.41, "optB88-vdW": 1.19, "RPBE": 1.03}]}]}